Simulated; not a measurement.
{"formula": "C10H16N6O6", "space_group": "P2_1/c", "property": "electric field gradients and quadrupole couplings", "method": {"name": "r²SCAN+rVV10", "program": "dft", "known_error": "In our tests on 74 crystals, 83 quadrupole couplings of various elements lay typically 10% from the measured ones, and within 25% four times in five, though small ones can be far off."}, "notes": ["The gradients are for atoms at rest. Vzz is the tensor's principal value of largest size. A coupling is the size of eQVzz/h, for the isotope's tabulated quadrupole moment Q (Stone, IAEA, INDC(NDS)-0833, 2021). A site's number counts its element's sites in the structure's order.", "Our tests had no ²H, and no ¹⁴N in a molecule. Where water or a CH₃, NH₃ or NH₄ group turns, a measured coupling is an average, and can be far smaller.", "The remaining notes are on the crystal's structure and ground state.", "In a crystal of molecules, the gap in r²SCAN+rVV10 was typically 35 to 45% narrower than by G₀W₀ in our tests."], "caution": "Some of these results are doubtful; see the notes after them.", "structure": {"cell": {"a": 7.36, "b": 10.013, "c": 9.85, "beta": 115.36}, "sites": [["C", "4e", 0.0334, 0.0778, 0.1872], ["C", "4e", 0.0798, 0.0462, 0.0546], ["C", "4e", 0.249, 0.215, 0.772], ["C", "4e", 0.3097, 0.1236, 0.4385], ["C", "4e", 0.4073, 0.1774, 0.9015], ["H", "4e", 0.0253, -0.0132, 0.2451], ["H", "4e", 0.0826, 0.1391, -0.0027], ["H", "4e", 0.1082, 0.6321, 0.3501], ["H", "4e", 0.1718, 0.1653, 0.6658], ["H", "4e", 0.2279, -0.0006, 0.096], ["H", "4e", 0.2956, 0.0314, 0.4904], ["H", "4e", 0.4965, 0.088, 0.9278], ["H", "4e", 0.4445, 0.7215, 0.8874], ["O", "4e", 0.1464, 0.648, 0.0178], ["O", "4e", 0.2488, 0.7283, 0.7179], ["O", "4e", 0.3894, 0.5791, 0.2252], ["N", "4e", 0.1907, 0.1607, 0.2981], ["N", "4e", 0.2616, 0.6653, 0.153], ["N", "4e", 0.4418, 0.2211, 0.5028]], "relaxed_in": "r²SCAN+rVV10", "starting_structure": "a measured one from the Crystallography Open Database"}, "values": {"sites": {"C1": {"Vzz_1e21_V_per_m2": 4.02, "asymmetry": 0.18}, "C2": {"Vzz_1e21_V_per_m2": -0.93, "asymmetry": 0.93}, "C3": {"Vzz_1e21_V_per_m2": -2.61, "asymmetry": 0.4}, "C4": {"Vzz_1e21_V_per_m2": -2.25, "asymmetry": 0.06}, "C5": {"Vzz_1e21_V_per_m2": -2.43, "asymmetry": 0.29}, "H1": {"Vzz_1e21_V_per_m2": 2.68, "asymmetry": 0.09, "isotope": "2H", "quadrupole_coupling_size_MHz": 0.185, "highest_NQR_line_MHz": 0.143}, "H2": {"Vzz_1e21_V_per_m2": 2.72, "asymmetry": 0.05, "isotope": "2H", "quadrupole_coupling_size_MHz": 0.188, "highest_NQR_line_MHz": 0.143}, "H3": {"Vzz_1e21_V_per_m2": 2.68, "asymmetry": 0.07, "isotope": "2H", "quadrupole_coupling_size_MHz": 0.185, "highest_NQR_line_MHz": 0.142}, "H4": {"Vzz_1e21_V_per_m2": 2.9, "asymmetry": 0.07, "isotope": "2H", "quadrupole_coupling_size_MHz": 0.2, "highest_NQR_line_MHz": 0.154}, "H5": {"Vzz_1e21_V_per_m2": 2.75, "asymmetry": 0.05, "isotope": "2H", "quadrupole_coupling_size_MHz": 0.19, "highest_NQR_line_MHz": 0.145}, "H6": {"Vzz_1e21_V_per_m2": 2.62, "asymmetry": 0.09, "isotope": "2H", "quadrupole_coupling_size_MHz": 0.181, "highest_NQR_line_MHz": 0.14}, "H7": {"Vzz_1e21_V_per_m2": 3.01, "asymmetry": 0.07, "isotope": "2H", "quadrupole_coupling_size_MHz": 0.208, "highest_NQR_line_MHz": 0.159}, "H8": {"Vzz_1e21_V_per_m2": 2.22, "asymmetry": 0.17, "isotope": "2H", "quadrupole_coupling_size_MHz": 0.153, "highest_NQR_line_MHz": 0.121}, "O1": {"Vzz_1e21_V_per_m2": 21.3, "asymmetry": 0.91, "isotope": "17O", "quadrupole_coupling_size_MHz": 13.2, "highest_NQR_line_MHz": 3.53}, "O2": {"Vzz_1e21_V_per_m2": 21.8, "asymmetry": 0.7, "isotope": "17O", "quadrupole_coupling_size_MHz": 13.5, "highest_NQR_line_MHz": 3.75}, "O3": {"Vzz_1e21_V_per_m2": 21.4, "asymmetry": 0.9, "isotope": "17O", "quadrupole_coupling_size_MHz": 13.2, "highest_NQR_line_MHz": 3.56}, "N1": {"Vzz_1e21_V_per_m2": -3.8, "asymmetry": 0.09, "Vzz_axis": "at 89° to its shortest bond (to C)", "isotope": "14N", "quadrupole_coupling_size_MHz": 1.88, "highest_NQR_line_MHz": 1.45}, "N2": {"Vzz_1e21_V_per_m2": 0.29, "asymmetry": 0.34, "Vzz_axis": "towards a neighbouring O", "isotope": "14N", "quadrupole_coupling_size_MHz": 0.143, "highest_NQR_line_MHz": 0.119}, "N3": {"Vzz_1e21_V_per_m2": 3.14, "asymmetry": 0.69, "Vzz_axis": "at 89° to the line to its nearest atom, an H", "isotope": "14N", "quadrupole_coupling_size_MHz": 1.55, "highest_NQR_line_MHz": 1.43}}}, "ground_state": {"method": "r²SCAN+rVV10", "program": "dft", "energy_above_hull_meV_per_atom": 380, "magnetic_order": "none"}, "notes_on_the_results": {"notes": ["By Löwdin's projections, N1's p orbital along the axis of Vzz holds 1.42 electrons, and the two across it 1.20 each on average; N2's p orbital along the axis of Vzz holds 0.98 electrons, and the two across it 1.07 each on average; N3's p orbital along the axis of Vzz holds 1.18 electrons, and the two across it 1.39 each on average. These counts move charge from anions to cations, so they compare only between sites with like neighbours, and to about 0.03 electron. In our tests such counts followed large changes of a gradient, but not always those of about 10%.", "Where the asymmetry is near 1, Vzz's sign and axis say little.", "The remaining notes are on the crystal's structure and ground state.", "Its volume ends 8% smaller than in the measured structure from which it began. The calculation leaves out thermal and zero-point expansion."]}, "run_times": {"this_property": ["r²SCAN+rVV10 single point with electric field gradients (76 atoms, 72 k-points): 23 s on 16 vCPUs (AMD EPYC).", "r²SCAN+rVV10 single point (76 atoms, 72 k-points): 41 s on 16 vCPUs (AMD EPYC).", "Together these used 17 vCPU-minutes."]}}